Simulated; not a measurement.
{"material": "amorphous SiO₂/largely crystalline HfO₂ with an oxide layer of 75% Sn and 25% Mg", "family": "dipole layers between amorphous silica and largely crystalline hafnia", "design": {"dopant": "Sn", "codopant": "Mg", "share": 25}, "added_cations_1e14_per_cm2": {"Mg": 1.81, "Sn": 5.44}, "method": "Learned potentials made this structure. NEP89 quenched the two films, and PET-MAD relaxed them, and then, with every mass set to 25 u, melted the middle of the stack at 5000 K, held it at 3200 K for 4.5 ps, cooled it to 1400 K in 9 ps and then to 100 K, and relaxed it. r²SCAN at 500 eV (PAW, Γ point, dipole correction) then relaxed it for up to 12 steps, towards 0.12 eV/Å. Atoms tagged 0 stayed where the potentials put them, and those tagged 2 moved as one body. The undoped stacks' and crystalline oxides' values were calculated beforehand in the DFT code, with the same PAW files. A threshold shift is the vacuum step of a blank, which is the same stack with a layer of HfO₂, less this stack's.", "check_against_measurements": "This method missed its check: for six elements, differences between mean shifts were 0.32 V off, where 0.25 was allowed and predicting no change gives 0.44. That supports a large change's direction, and not its size. The other quantities are unchecked. No measured shift was compared for Sn.", "limits": "There is no silicon channel, gate metal or fixed charge, and the layer was put at the interface by hand. The potentials have no explicit long-range electrostatics. PET-MAD's energies favour large dipoles more than r²SCAN's do, so it probably exaggerates differences between layers. The slab's free faces can set its gap. The melt's height is fixed by an assumed volume for each oxide, which the added thickness mostly repeats.", "note": "This is one small glass. Its step scatters from glass to glass by 0.6 to 1.2 V, depending on the layer, so only the mean of many is a prediction. A state's shares are as the DFT code divides it among the atoms, and another division would give other shares.", "zero_of_the_shifts": "The blank only adds HfO₂ to HfO₂, which should shift nothing, yet its vacuum step lies 0.26 ± 0.05 V from that of the stack with no layer, for an unknown cause. So the zero of these shifts is unsure by about that much, and those from the blank were mostly more negative than the measured ones. This layer's mean shift is negative from the blank and positive from the stack with no layer, so the calculation doesn't show which way it moves a threshold.", "threshold_shift_of_all_cells_V": {"mean": -0.098, "standard_error": 0.077, "cells": 116, "mean_from_the_stack_with_no_layer": 0.179}, "r2SCAN": {"vacuum_step_hafnia_less_silica_eV": -0.826, "slab_gap_eV": 2.595, "highest_filled_state_shares": {"O": 0.96, "Si": 0.0, "Hf": 0.04, "Sn": 0.0, "Mg": 0.0}, "lowest_empty_state_shares": {"O": 0.58, "Si": 0.01, "Hf": 0.08, "Sn": 0.32, "Mg": 0.01}, "threshold_shift_V": -0.999, "largest_force_left_eV_per_angstrom": 0.097, "dopants": {"Mg": {"effective_coordination_number": 4.86, "oxygen_bond_angstrom": 2.144, "share_of_its_oxygens_on_Si": 0.4, "share_of_its_oxygens_on_Hf": 0.8}, "Sn": {"effective_coordination_number": 5.13, "oxygen_bond_angstrom": 2.039, "share_of_its_oxygens_on_Si": 0.16, "share_of_its_oxygens_on_Hf": 0.8}}, "Si_O_Si_bridges": 45, "oxygens_on_one_Si": 6, "O_O_bonds": 0}, "structure_from_the_learned_potentials": {"cell_angstrom": [10.5, 10.5, 29.0], "elements": "O Si O O O O O O Si Si O O O Si O O O Si O O Si O O O Si Si O Si Si Si Si O O O O O O Si Si O Si O Si O O O O O Si Si O O O Si O O O Si O O Si O Si O O Si Si O O O O O Hf O O O Hf O O O O O O O O O Hf O Hf O O O O O O O Hf O O O O O Hf O Hf O O O Hf O Hf Hf Hf O O O Hf O Hf Hf O O O Hf Hf O Hf O Hf O O Hf O O O Hf O Hf Hf Hf O Hf O O O O O Sn O Sn O O O Mg O Sn Mg O O O Sn O Sn Sn O O", "tags": "1100001100011111010100011011000110001000100101011100010010010101011010002121112222112222121221221112211112122222121211112112212221221111121221111111111111111111111111", "positions_angstrom": [[0.591, 4.252, 11.853], [0.855, 0.994, 9.371], [7.84, 9.416, 5.777], [8.157, 5.403, 7.567], [1.144, 0.239, 6.024], [3.814, 4.537, 5.765], [6.539, 8.995, 10.46], [6.673, 0.994, 9.845], [5.002, 1.686, 6.3], [2.759, 5.348, 6.727], [5.724, 2.92, 5.554], [5.902, 9.744, 13.005], [1.108, 6.22, 15.9], [4.613, 0.224, 12.998], [8.664, 4.703, 12.743], [4.331, 10.295, 9.775], [7.448, 3.324, 9.075], [9.729, 5.099, 11.572], [1.737, 1.59, 8.146], [3.265, 10.054, 12.246], [8.158, 5.497, 5.939], [0.932, 2.723, 5.826], [3.029, 6.828, 6.146], [9.224, 4.898, 10.025], [9.731, 8.198, 11.86], [9.995, 9.21, 8.83], [9.84, 8.71, 10.334], [1.178, 2.757, 11.755], [6.322, 9.556, 6.343], [4.019, 7.942, 6.761], [8.679, 4.283, 8.617], [4.924, 5.869, 10.22], [10.115, 6.645, 11.785], [1.177, 5.092, 6.626], [6.14, 9.698, 7.961], [0.122, 8.522, 5.781], [0.736, 1.812, 13.014], [4.744, 5.787, 8.623], [5.435, 4.437, 6.008], [9.903, 0.354, 8.879], [4.294, 6.859, 11.386], [5.652, 0.36, 5.683], [0.051, 3.935, 6.404], [4.855, 3.978, 12.745], [9.838, 3.474, 7.799], [5.044, 3.103, 10.164], [8.956, 8.503, 7.817], [1.757, 10.365, 10.2], [3.137, 9.641, 10.636], [6.148, 2.39, 9.215], [4.578, 7.365, 8.198], [5.369, 8.294, 5.93], [9.338, 4.465, 5.45], [6.614, 8.629, 12.034], [8.583, 6.984, 5.539], [2.973, 9.179, 6.671], [0.509, 2.155, 10.41], [1.333, 9.26, 6.628], [5.412, 1.902, 7.845], [3.386, 8.039, 10.669], [9.041, 8.372, 6.195], [8.179, 8.432, 12.367], [1.845, 1.586, 6.526], [5.641, 7.342, 12.198], [5.596, 4.886, 7.57], [4.412, 2.911, 11.658], [5.925, 10.112, 9.487], [3.397, 1.702, 6.117], [1.513, 8.97, 15.51], [3.217, 5.222, 8.31], [0.969, 8.95, 8.184], [6.674, 5.241, 5.31], [6.576, 7.666, 23.264], [6.661, 6.676, 18.564], [0.032, 5.928, 23.638], [10.034, 4.234, 17.882], [3.35, 1.966, 15.835], [8.524, 2.061, 20.038], [2.474, 9.424, 23.685], [5.279, 9.415, 23.634], [2.792, 4.169, 21.861], [0.073, 4.18, 21.674], [6.743, 9.237, 19.561], [5.387, 2.015, 16.132], [2.475, 5.918, 23.679], [8.048, 0.67, 21.873], [6.574, 0.667, 23.261], [7.72, 9.42, 23.69], [6.483, 3.678, 16.226], [0.079, 0.671, 21.677], [9.371, 9.255, 19.806], [0.024, 2.431, 23.628], [2.798, 0.669, 21.87], [4.289, 7.637, 17.759], [5.329, 7.661, 21.676], [8.051, 7.674, 21.88], [1.075, 10.462, 17.143], [3.631, 2.615, 19.983], [9.404, 0.132, 14.47], [5.322, 4.166, 21.668], [2.468, 2.423, 23.68], [7.737, 0.62, 17.973], [3.294, 0.732, 19.289], [5.09, 4.766, 17.461], [10.041, 1.936, 14.765], [0.081, 7.685, 21.685], [10.256, 1.69, 16.857], [8.045, 4.175, 21.868], [3.913, 5.918, 22.151], [7.716, 2.42, 23.679], [9.163, 5.924, 22.164], [1.325, 4.172, 23.257], [2.41, 7.398, 16.741], [5.328, 0.662, 21.673], [2.282, 5.593, 18.04], [5.278, 5.911, 23.63], [5.178, 7.742, 19.575], [9.749, 9.511, 16.795], [0.032, 7.727, 19.543], [5.746, 6.739, 16.579], [5.273, 2.419, 23.626], [9.386, 6.036, 20.042], [3.949, 9.412, 20.025], [1.33, 7.674, 23.268], [1.325, 0.673, 23.262], [4.146, 5.999, 20.015], [3.914, 9.419, 22.156], [7.72, 5.917, 23.688], [9.158, 2.424, 22.154], [5.318, 1.051, 18.798], [0.03, 9.432, 23.648], [3.909, 2.42, 22.15], [1.346, 0.649, 18.941], [7.725, 5.594, 16.384], [3.883, 0.568, 14.38], [1.242, 4.402, 16.656], [2.937, 3.87, 15.083], [6.57, 4.168, 23.256], [6.855, 0.711, 19.922], [9.167, 9.424, 22.168], [2.799, 7.672, 21.872], [3.712, 4.38, 18.846], [1.422, 8.442, 18.229], [2.632, 3.05, 17.49], [6.583, 8.752, 16.689], [5.047, 1.497, 12.153], [3.955, 6.804, 15.427], [8.917, 5.129, 14.681], [2.789, 2.764, 11.585], [8.405, 5.531, 18.352], [5.832, 5.176, 14.992], [0.253, 8.939, 12.915], [3.3, 0.328, 17.217], [1.731, 10.454, 13.622], [8.175, 3.126, 15.184], [10.027, 8.753, 14.887], [5.735, 0.219, 17.023], [3.322, 6.222, 12.499], [9.28, 7.321, 17.928], [7.454, 3.633, 18.069], [8.159, 9.042, 17.976], [1.476, 1.148, 15.359], [4.028, 5.227, 14.055], [9.042, 2.391, 18.199], [0.058, 3.993, 15.009], [9.07, 7.102, 14.597]]}, "structure_after_r2SCAN": {"cell_angstrom": [10.5, 10.5, 29.0], "elements": "O Si O O O O O O Si Si O O O Si O O O Si O O Si O O O Si Si O Si Si Si Si O O O O O O Si Si O Si O Si O O O O O Si Si O O O Si O O O Si O O Si O Si O O Si Si O O O O O Hf O O O Hf O O O O O O O O O Hf O Hf O O O O O O O Hf O O O O O Hf O Hf O O O Hf O Hf Hf Hf O O O Hf O Hf Hf O O O Hf Hf O Hf O Hf O O Hf O O O Hf O Hf Hf Hf O Hf O O O O O Sn O Sn O O O Mg O Sn Mg O O O Sn O Sn Sn O O", "tags": "1100001100011111010100011011000110001000100101011100010010010101011010002121112222112222121221221112211112122222121211112112212221221111121221111111111111111111111111", "positions_angstrom": [[0.624, 4.249, 11.828], [0.858, 0.988, 9.368], [7.84, 9.416, 5.777], [8.157, 5.403, 7.567], [1.144, 0.239, 6.024], [3.814, 4.537, 5.765], [6.546, 8.977, 10.442], [6.688, 0.986, 9.838], [5.002, 1.686, 6.3], [2.759, 5.348, 6.727], [5.724, 2.92, 5.554], [5.964, 9.74, 12.98], [1.234, 6.238, 15.779], [4.662, 0.201, 12.966], [8.694, 4.727, 12.705], [4.341, 10.288, 9.761], [7.448, 3.324, 9.075], [9.771, 5.098, 11.54], [1.737, 1.59, 8.146], [3.318, 10.027, 12.22], [8.158, 5.497, 5.939], [0.932, 2.723, 5.826], [3.029, 6.828, 6.146], [9.241, 4.9, 10.008], [9.751, 8.175, 11.842], [9.995, 9.21, 8.83], [9.828, 8.708, 10.324], [1.208, 2.753, 11.732], [6.322, 9.556, 6.343], [4.019, 7.942, 6.761], [8.679, 4.283, 8.617], [4.944, 5.871, 10.212], [10.182, 6.637, 11.735], [1.177, 5.092, 6.626], [6.14, 9.698, 7.961], [0.122, 8.522, 5.781], [0.782, 1.796, 12.974], [4.744, 5.787, 8.623], [5.435, 4.437, 6.008], [9.903, 0.354, 8.879], [4.287, 6.858, 11.358], [5.652, 0.36, 5.683], [0.051, 3.935, 6.404], [4.911, 3.977, 12.69], [9.838, 3.474, 7.799], [5.046, 3.092, 10.136], [8.956, 8.503, 7.817], [1.766, 10.362, 10.194], [3.145, 9.633, 10.615], [6.159, 2.38, 9.205], [4.578, 7.365, 8.198], [5.369, 8.294, 5.93], [9.338, 4.465, 5.45], [6.636, 8.603, 12.01], [8.583, 6.984, 5.539], [2.973, 9.179, 6.671], [0.524, 2.162, 10.39], [1.333, 9.26, 6.628], [5.412, 1.902, 7.845], [3.374, 8.028, 10.637], [9.041, 8.372, 6.195], [8.19, 8.367, 12.344], [1.845, 1.586, 6.526], [5.623, 7.347, 12.188], [5.596, 4.886, 7.57], [4.437, 2.898, 11.631], [5.935, 10.108, 9.484], [3.397, 1.702, 6.117], [1.618, 9.0, 15.395], [3.217, 5.222, 8.31], [0.969, 8.95, 8.184], [6.674, 5.241, 5.31], [6.728, 7.655, 23.148], [6.769, 6.667, 18.457], [0.184, 5.917, 23.521], [10.125, 4.238, 17.77], [3.436, 1.964, 15.786], [8.631, 2.063, 19.927], [2.626, 9.413, 23.568], [5.431, 9.404, 23.518], [2.944, 4.158, 21.744], [0.225, 4.168, 21.558], [6.871, 9.229, 19.446], [5.48, 2.02, 16.025], [2.626, 5.907, 23.562], [8.2, 0.658, 21.757], [6.726, 0.656, 23.144], [7.872, 9.409, 23.574], [6.568, 3.678, 16.132], [0.231, 0.66, 21.561], [9.508, 9.238, 19.704], [0.176, 2.42, 23.512], [2.95, 0.658, 21.753], [4.412, 7.658, 17.642], [5.481, 7.65, 21.559], [8.203, 7.663, 21.763], [1.178, 10.479, 17.094], [3.771, 2.607, 19.872], [9.465, 0.122, 14.431], [5.474, 4.154, 21.552], [2.62, 2.412, 23.563], [7.853, 0.622, 17.859], [3.41, 0.725, 19.212], [5.187, 4.769, 17.362], [10.094, 1.924, 14.703], [0.233, 7.674, 21.568], [10.349, 1.687, 16.786], [8.197, 4.164, 21.751], [4.064, 5.907, 22.035], [7.867, 2.409, 23.563], [9.315, 5.913, 22.047], [1.476, 4.161, 23.141], [2.525, 7.417, 16.634], [5.48, 0.651, 21.556], [2.393, 5.622, 17.929], [5.429, 5.9, 23.513], [5.291, 7.734, 19.464], [9.867, 9.504, 16.728], [0.163, 7.712, 19.438], [5.86, 6.75, 16.472], [5.425, 2.408, 23.51], [9.512, 6.019, 19.93], [4.081, 9.397, 19.916], [1.482, 7.663, 23.151], [1.477, 0.662, 23.146], [4.265, 5.996, 19.898], [4.066, 9.408, 22.04], [7.872, 5.906, 23.572], [9.31, 2.413, 22.038], [5.436, 1.017, 18.692], [0.182, 9.421, 23.532], [4.061, 2.408, 22.033], [1.456, 0.652, 18.883], [7.821, 5.588, 16.293], [3.947, 0.512, 14.359], [1.352, 4.426, 16.56], [3.022, 3.877, 15.021], [6.722, 4.157, 23.14], [6.97, 0.702, 19.826], [9.319, 9.413, 22.052], [2.951, 7.66, 21.756], [3.814, 4.386, 18.749], [1.535, 8.456, 18.116], [2.722, 3.066, 17.412], [6.73, 8.744, 16.582], [5.072, 1.489, 12.135], [4.07, 6.826, 15.316], [9.016, 5.135, 14.624], [2.818, 2.759, 11.57], [8.509, 5.532, 18.26], [5.929, 5.178, 14.896], [0.282, 8.925, 12.868], [3.371, 0.344, 17.146], [1.845, 10.4, 13.671], [8.27, 3.104, 15.118], [10.115, 8.752, 14.839], [5.916, 0.236, 16.915], [3.322, 6.19, 12.452], [9.393, 7.307, 17.83], [7.542, 3.644, 17.974], [8.284, 9.033, 17.892], [1.57, 1.184, 15.3], [4.103, 5.234, 13.993], [9.124, 2.405, 18.092], [0.152, 4.004, 14.93], [9.166, 7.099, 14.538]]}, "run_times": ["melt and quench of 2 cells with the learned potential PET-MAD, 64 runs (166 atoms): 2,126 to 6,181 s each on 4 vCPUs (AMD EPYC, Intel Xeon).", "r²SCAN relaxation, 127 runs (166 atoms): 137 to 1,280 s each on 16 vCPUs (AMD EPYC, Intel Xeon).", "HSE06 single point, 4 runs (166 atoms): 487 to 764 s each on 16 vCPUs (AMD EPYC, Intel Xeon)."]}